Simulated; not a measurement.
{"formula": "Lu2Sn2O7", "space_group": "Fd-3m", "property": "point defect", "of": {"defect": "O vacancy", "site": ["O", "48f", 0.4098, 0.125, 0.125]}, "method": {"name": "r²SCAN supercell at one k-point, searched from several starting structures in PBEsol, corrected for its size, and set against HSE06's band edges", "program": "VASP 6.6.1, with our DFT code for the band edges and the permittivity, and pydefect 0.10.1 for the correction", "known_error": "Seven anion vacancies' levels were 0.6 eV from measured ones on average; formation energies were 0.5 eV off for Schottky and Frenkel pairs, nearly all in halides, and a like calculation of neutral oxygen vacancies was 0.8 eV off."}, "notes": ["Charges from +2 to 0 were calculated, in a supercell of 88 atoms whose images lie 10.3 Å apart. There, at one mean-value k-point, away from Γ, VASP relaxed seven defect structures with PBEsol, and then, with r²SCAN, the best at each charge that the defect held. A relaxation stops, often at its first step in the second functional, once it is predicted to gain under 4 meV more in the first or 8 meV in the second, and that gain is counted. One that runs out of steps may have up to 50 meV left. The size correction (after Kumagai and Oba) uses a static permittivity of 21. Of two sites it is on the one that is lowest at a charge of +2, by 1.44 eV in PBEsol. Its other charges were started only there, and on another site its levels may differ.", "The remaining notes are on the crystal's structure and ground state.", "The gap in r²SCAN is typically 20 to 30% too narrow, by our tests."], "caution": "Some of these results are doubtful; see the notes after them.", "values": {"host_band_gap_eV": 4.42, "stable_charges": [2, 0], "further_charges_may_be_stable": true, "transition_levels": [{"charges": "+2/0", "above_valence_band_eV": 2.44, "below_conduction_band_eV": 1.98}], "formation_energy_with_fermi_level_at_valence_band_top_eV": {"+2": -3.89, "+1": -1.37, "0": 0.98}, "formation_energy_with_fermi_level_in_mid_gap_eV": 0.52, "growth_for_these_energies": {"favours_the_defect": "most", "chemical_potentials_from_elements_at_0_K_eV": {"O": -2.85}, "in_equilibrium_with": ["elemental Sn", "solid Lu₂O₃ from the Materials Project"]}, "opposite_growth": {"chemical_potentials_from_elements_at_0_K_eV": {"O": -1.1}, "in_equilibrium_with": ["O₂ gas at 1000 K and 1 bar"], "adds_to_formation_energy_eV": 1.75}, "capture_of_a_carrier": {"charge_before": 0, "captures": "hole", "zero_phonon_line_eV": 2.34, "relaxation_energy_eV": 1.14, "mean_phonon_energy_meV": 45, "huang_rhys_factor": 25.6, "classical_barrier_to_nonradiative_capture_eV": 0.32, "emission_peak_if_radiative_eV": 1.2, "emission_width_at_300_K_eV": 0.64}}, "structure": {"origin_choice": 2, "cell": {"a": 10.3}, "sites": [["Lu", "16c", 0, 0, 0], ["Sn", "16d", 0.5, 0.5, 0.5], ["O", "8a", 0.125, 0.125, 0.125], ["O", "48f", 0.4098, 0.125, 0.125]], "relaxed_in": "r²SCAN", "starting_structure": "a calculated one from the Materials Project"}, "ground_state": {"method": "r²SCAN", "program": "our DFT code", "energy_above_hull_meV_per_atom": 0, "magnetic_order": "none"}, "notes_on_the_results": {"notes": ["Aligned by the mean electrostatic potential, HSE06's valence-band top lies 0.72 eV below r²SCAN's, and its conduction-band bottom 0.21 eV above r²SCAN's, whose gap is 3.49 eV with the supercell's settings. These values leave out spin–orbit coupling, which narrows the ground state's gap by 0.02 eV. Unless it is said below, a deep level stays put while those edges move, so its depth changes by that edge's shift.", "The level (+2/0) takes more than one electron at once, but there the charge +1 lies 0.09 eV higher, so near that a negative U isn't shown.", "At a charge of +2, its 2 nearest Sn (at first 2.04 Å away) move about 0.15 Å outwards, and its 2 nearest Lu (at first 2.45 Å away) move about 0.25 Å outwards. At a charge of 0, its 2 nearest Sn (at first 2.04 Å away) move about 0.2 Å inwards, and its 2 nearest Lu (at first 2.45 Å away) move about 0.25 Å outwards.", "At a charge of 0 the defect can capture a hole from the valence-band top, which frees 2.34 eV. The atoms then move, by 3.7 amu^½ Å in mass-weighted distance, and give 1.14 eV to phonons, so the emission peaks at 1.20 eV. Of that relaxation, 0.35 eV is the correction for the cell's size, mostly for the ions' polarisation beyond it. The motion and its forces are only those within the cell. By the forces that set off that motion, the phonons' mean energy is 45 meV, and so the Huang–Rhys factor is 26. That makes the band 0.53 eV wide at half its height in the cold, and 0.64 eV at 300 K. The two states' parabolas cross 0.32 eV up, which is the classical barrier to capture without light. Any error in HSE06's gap passes into these energies. This capture is at the level (+1/0), 2.34 eV above the valence-band top and 2.08 eV below the conduction-band bottom. That isn't among the levels above, since the state at a charge of +1 misses being stable by 0.09 eV where it comes nearest. In that state, with one unpaired electron and 65% of the atoms' spin on two Sn and four O, its 2 nearest Sn (at first 2.04 Å away) move about 0.05 Å inwards, and its 2 nearest Lu (at first 2.45 Å away) move about 0.25 Å outwards. Stiff modes rule the phonons' mean energy, so the Huang–Rhys factor is a lower bound. The hole is taken from its band's edge, though by this method it first traps itself in this crystal, by 0.39 eV, which would lower the zero-phonon line by as much. In our tests in GaN, this method's emission peaks were 0.15 to 0.9 eV too low.", "No run was made at a negative charge, since the search stops where PBEsol shows no level of the defect's own for more electrons, so such a state isn't ruled out.", "O₂ is taken as no richer than at 1000 K and 1 bar, and all else is at 0 K. With the Fermi level less than 1.95 eV above the valence-band top its energy is below zero, so it would form until it had pushed the Fermi level back.", "HSE06 often makes so wide a gap too narrow, by a few tenths of an eV or, in the widest, by over 2 eV, so levels may lie further from one edge or both than is given, and one just inside the true gap may be missed. The edges' error also passes into the formation energies of charged states, and of those with a shallow or localised carrier."]}, "run_times": {"this_property": ["Our DFT code, r²SCAN single point (22 atoms, 4×4×4 k-mesh): 11 s on 4 vCPUs (AMD EPYC).", "Our DFT code, HSE06 single point (22 atoms, 3×3×3 k-mesh): 21 s on 16 vCPUs (AMD EPYC).", "Our DFT code, r²SCAN single point with band energies (22 atoms, 4×4×4 k-mesh, bands at 4 k-points): 11 s on 4 vCPUs (AMD EPYC).", "Our DFT code, r²SCAN DFPT Γ-point phonons, permittivity and Born charges with their ground state (22 atoms, 4×4×4 k-mesh, further k-points of its own for the field's response): 65 s on 16 vCPUs (AMD EPYC).", "pydefect, finite-size charge corrections, 9 runs: 2 to 4 s each on 4 vCPUs (AMD EPYC), summing to 25 s.", "Its runs, timed or not, include those on the perfect crystal, and any on an element, but not those behind its hull of competing phases."]}}